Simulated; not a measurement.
{"formula": "CrFe4", "space_group": "Fmmm", "property": "electric field gradients and quadrupole couplings", "method": {"name": "r²SCAN", "program": "dft", "known_error": "In our tests on 74 crystals, none a known magnet or with a U, 83 quadrupole couplings lay typically 10% from the measured ones, but small ones can be far off, and in four salts with nearly degenerate d orbitals Fe's Mössbauer splittings were mostly 1.6 to 3 times too large."}, "notes": ["The gradients are for atoms at rest. Vzz is the tensor's principal value of largest size. A coupling is the size of eQVzz/h, for the isotope's tabulated quadrupole moment Q (Stone, IAEA, INDC(NDS)-0833, 2021). A site's number counts its element's sites in the structure's order.", "The gradients are those of the magnetic state, whose order, uneven filling of the orbitals or slight distortion can give a site a gradient or an asymmetry that the structure's symmetry forbids. Where it makes a site's atoms differ, the largest is given. An NQR line leaves out the hyperfine field of that order, which would split it.", "The remaining notes are on the crystal's structure and ground state.", "r²SCAN puts the magnetic metals Cr, Fe and Co too low in energy beside many of their compounds, so one that has been made can seem unstable, most of all where that element is among its competing phases.", "r²SCAN can give a metal moments that are too large, or that the real one lacks, and can choose the wrong order."], "caution": "Some of these results are doubtful; see the notes after them.", "structure": {"cell": {"a": 2.864, "b": 3.996, "c": 20.173}, "sites": [["Cr", "4a", 0, 0, 0], ["Fe", "8i", 0, 0, 0.1999], ["Fe", "8i", 0, 0, 0.4004]], "relaxed_in": "r²SCAN", "starting_structure": "a calculated one from the Materials Project"}, "values": {"sites": {"Cr": {"Vzz_1e21_V_per_m2": -0.78, "asymmetry": 0.63, "Vzz_axis": "along a", "isotope": "53Cr", "quadrupole_coupling_size_MHz": 2.84, "highest_NQR_line_MHz": 1.51}, "Fe1": {"Vzz_1e21_V_per_m2": 0.7, "asymmetry": 0.35}, "Fe2": {"Vzz_1e21_V_per_m2": -1.04, "asymmetry": 0.78}}}, "ground_state": {"method": "r²SCAN", "program": "dft", "energy_above_hull_meV_per_atom": 99, "magnetic_order": "ferrimagnetic"}, "notes_on_the_results": {"notes": ["By Löwdin's projections, Cr's d orbitals hold 5.25 electrons, and dxy + dx²−y² − (dxz + dyz)/2 − dz² is −0.05, with z along the axis of Vzz. These counts move charge from anions to cations, so they compare only between sites with like neighbours, and to about 0.03 electron. A positive imbalance makes Vzz more positive, but uneven p orbitals, which aren't counted, often outweigh it.", "At Fe1 and Fe2, a coarser mesh of k-points may change the gradient by up to a quarter, or by 0.04 × 10²¹ V/m² where it is small."]}, "run_times": {"this_property": ["r²SCAN single point with electric field gradients, 2 runs (5 atoms, spin-polarised): 58 s (3,456 k-points) and 2.2 min (6,840 k-points) on 16 vCPUs (AMD EPYC).", "r²SCAN single point (5 atoms, 1,600 k-points, spin-polarised): 85 s on 4 vCPUs (AMD EPYC).", "Together these used 57 vCPU-minutes."]}}